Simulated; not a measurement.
{"formula": "K2HfH6", "space_group": "P-62m", "property": "point defect", "of": {"defect": "interstitial K"}, "method": {"name": "r²SCAN supercell at one k-point, searched from several starting structures in PBEsol, corrected for its size, and set against HSE06's band edges", "program": "VASP 6.6.1, with our DFT code for the band edges and the permittivity, and pydefect 0.10.1 for the correction"}, "notes": ["Charges from +1 to −1 were calculated, in a supercell of 81 atoms whose images lie 9.8 Å apart. There, at one mean-value k-point, away from Γ, VASP relaxed seven defect structures with PBEsol, and then, with r²SCAN, the best at each charge that the defect held. A relaxation stops, often at its first step in the second functional, once it is predicted to gain under 4 meV more in the first or 8 meV in the second, and that gain is counted. One that runs out of steps may have up to 50 meV left. The size correction (after Kumagai and Oba) uses a static permittivity of 5.9 to 8.9 by axis.", "The remaining notes are on the crystal's structure and ground state.", "The gap in r²SCAN is typically 20 to 30% too narrow, by our tests."], "caution": "Some of these results are doubtful; see the notes after them.", "structure": {"cell": {"a": 6.318, "c": 3.257}, "sites": [["K", "2c", "1/3", "2/3", 0], ["Hf", "1b", 0, 0, 0.5], ["H", "3f", 0.1972, 0, 0], ["H", "3g", 0.6916, 0, 0.5]], "relaxed_in": "r²SCAN", "starting_structure": "a guess, made by putting other elements into another crystal's structure, and relaxing or resizing it with learned potentials"}, "values": {"host_band_gap_eV": 4.88, "stable_charges": null, "transition_levels": [{"charges": "+1/0", "above_valence_band_eV": 3.91, "below_conduction_band_eV": 0.98}], "formation_energy_with_fermi_level_at_valence_band_top_eV": {"+1": -0.1, "0": 3.8, "-1": 9.23}, "formation_energy_with_fermi_level_in_mid_gap_eV": 2.34, "growth_for_these_energies": {"chemical_potentials_from_elements_at_0_K_eV": {"K": -0.02}, "in_equilibrium_with": ["solid KH from the Materials Project", "solid HfH₂ from the Materials Project"]}, "unpaired_electrons": {"+1": 0, "0": 1}, "capture_of_a_carrier": {"charge_before": 0, "captures": "hole", "zero_phonon_line_eV": 3.91, "relaxation_energy_eV": 0.65, "mean_phonon_energy_meV": 110, "huang_rhys_factor": null, "classical_barrier_to_nonradiative_capture_eV": 4.05, "emission_peak_if_radiative_eV": 3.26, "emission_width_at_300_K_eV": 0.64}}, "ground_state": {"method": "r²SCAN", "program": "our DFT code", "energy_above_hull_meV_per_atom": 0, "magnetic_order": "none"}, "notes_on_the_results": {"notes": ["Aligned by the mean electrostatic potential, HSE06's valence-band top lies 0.40 eV below r²SCAN's, and its conduction-band bottom 0.26 eV above r²SCAN's, whose gap is 4.23 eV with the supercell's settings. These values leave out spin–orbit coupling, which narrows the ground state's gap by 0.10 eV. Unless it is said below, a deep level stays put while those edges move, so its depth changes by that edge's shift.", "At a charge of +1, it has 4 H at 2.19 to 2.55 Å, and one H atom has moved 1.1 Å away from it. At a charge of 0, with one unpaired electron and 61% of the atoms' spin on one Hf, it has 7 H at 2.35 to 2.84 Å and 2 K at 2.80 Å, and one H atom has moved 1.6 Å away from it.", "By these energies the crystal can't form from H₂ at 1000 K and 1 bar (−0.71 eV for H), so the growth that needs the least of that gas is taken, whether or not it is the best. From its element at 0 K, whatever else that would form, it costs 0.02 eV less.", "At a charge of 0 the defect can capture a hole from the valence-band top, which frees 3.91 eV. The atoms then move, by 2.8 amu^½ Å in mass-weighted distance, and give 0.65 eV to phonons, so the emission peaks at 3.26 eV. Of that relaxation, 0.24 eV is the correction for the cell's size, mostly for the ions' polarisation beyond it. The motion and its forces are only those within the cell. By the forces that set off that motion, the phonons' mean energy is 110 meV, and so the Huang–Rhys factor is 6.0. That makes the band 0.63 eV wide at half its height in the cold, and 0.64 eV at 300 K. The two states' parabolas cross 4.1 eV up, which is the classical barrier to capture without light. Any error in HSE06's gap passes into these energies. Stiff modes rule the phonons' mean energy, and far softer ones the atoms' motion, so that Huang–Rhys factor can't be trusted. The hole is taken from its band's edge, though by this method it first traps itself in this crystal, by 0.85 eV, which would lower the zero-phonon line by as much. In our tests in GaN, this method's emission peaks were 0.15 to 0.9 eV too low.", "A separate search, for the crystal's doping limits, found this defect lower, with a formation energy at the valence-band top of −0.62 eV at a charge of +2. So which charges are stable isn't settled, nor is any level or energy that this undercuts.", "These numbers aren't settled, and are only for information. The charges that came out stable are +1 and 0.", "With the Fermi level less than 0.10 eV above the valence-band top its energy is below zero, so it would form until it had pushed the Fermi level back.", "At a charge of −1, where it isn't stable, the last carriers may be the band's own, which only so small a cell holds near the defect. Only its likeliest places were calculated, so a lower one may have been missed. Only the nearest neighbours are listed, so longer bonds may be left out. HSE06 often makes so wide a gap too narrow, by a few tenths of an eV or, in the widest, by over 2 eV, so levels may lie further from one edge or both than is given, and one just inside the true gap may be missed. The edges' error also passes into the formation energies of charged states, and of those with a shallow or localised carrier."], "on_the_method": {"known_error": "This sort of defect wasn't checked systematically, but donors' levels deeper than 0.1 eV were 0.4 eV from measured ones on average, and anion vacancies' 0.6 eV; formation energies were 0.5 eV off for Schottky and Frenkel pairs, nearly all in halides, and a like calculation of neutral oxygen vacancies was 0.8 eV off."}}, "run_times": {"this_property": ["Our DFT code, r²SCAN single point (9 atoms, 112 k-points): 7 s on 4 vCPUs (Intel Xeon).", "Our DFT code, HSE06 single point with band energies (9 atoms, 54 k-points, bands at 4 k-points): 17 s on 16 vCPUs (Intel Xeon).", "Our DFT code, r²SCAN single point with band energies (9 atoms, 225 k-points, bands at 4 k-points): 13 s on 4 vCPUs (Intel Xeon).", "Our DFT code, r²SCAN DFPT Γ-point phonons, permittivity and Born charges with their ground state (9 atoms, 112 k-points, further k-points of its own for the field's response): 12 s on 16 vCPUs (Intel Xeon).", "pydefect, finite-size charge corrections, 9 runs: 2 to 3 s each on 4 vCPUs (AMD EPYC), summing to 19 s.", "Its runs, timed or not, include those on the perfect crystal, and any on an element, but not those behind its hull of competing phases."]}}